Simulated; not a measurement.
{"formula": "Sc2IrCu", "space_group": "P4/mmm", "property": "Bader charges", "method": {"name": "r²SCAN, with Bader's analysis of the density", "program": "our DFT code", "known_error": "In our tests on over 100 crystals, our DFT code's and VASP's mean charges of an element differed by 0.01 e in the median, and by about 0.3 e at most, in perchlorates, where our DFT code's match a calculation with all the electrons."}, "notes": ["A Bader charge is not an oxidation state: in a salt it's usually smaller, and in an alloy it also counts how the atoms share the space.", "Our own script averages the atoms' charges, and gives any maximum of the density on a bond between two like atoms of a non-metal or metalloid to those atoms.", "Electrons between the atoms, as in an electride, count as an atom's unless the density has a maximum there.", "The values leave out spin–orbit coupling."], "structure": {"cell": {"a": 4.587, "c": 3.179}, "sites": [["Sc", "2e", 0, 0.5, 0.5], ["Ir", "1a", 0, 0, 0], ["Cu", "1c", 0.5, 0.5, 0]], "relaxed_in": "r²SCAN", "starting_structure": "a calculated one from the Open Quantum Materials Database"}, "values": {"mean_charges_e": {"Sc": 1.57, "Ir": -2.05, "Cu": -1.08}, "mean_basin_volumes_Å3": {"Sc": 10.4, "Ir": 26.7, "Cu": 19.4}}, "ground_state": {"method": "r²SCAN", "program": "our DFT code", "energy_above_hull_meV_per_atom": 22, "magnetic_order": "none"}, "notes_on_the_results": {"notes": ["The remaining notes are on the crystal's structure and ground state.", "The crystal lies 22 meV per atom above another structure of this formula, one from the Materials Project in space group Fm-3m."]}, "run_times": {"this_property": ["Our DFT code, r²SCAN single point with Bader charges (4 atoms, 3,000 k-points): 18 s on 4 vCPUs (AMD EPYC)."]}}